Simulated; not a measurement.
{"formula": "Ti5S4", "space_group": "I4/m", "property": "electric field gradients and quadrupole couplings", "method": {"name": "r²SCAN", "program": "dft", "known_error": "In our tests on 74 crystals, 83 quadrupole couplings of various elements lay typically 10% from the measured ones, and within 25% four times in five, though small ones can be far off."}, "notes": ["The gradients are for atoms at rest. Vzz is the tensor's principal value of largest size. A coupling is the size of eQVzz/h, for the isotope's tabulated quadrupole moment Q (Stone, IAEA, INDC(NDS)-0833, 2021). A site's number counts its element's sites in the structure's order."], "caution": "Some of these results are doubtful; see the notes after them.", "structure": {"cell": {"a": 9.378, "c": 3.366}, "sites": [["Ti", "2a", 0, 0, 0], ["Ti", "8h", 0.301, 0.3739, 0], ["S", "8h", 0.063, 0.2624, 0]], "relaxed_in": "r²SCAN", "starting_structure": "a calculated one from the Open Quantum Materials Database"}, "values": {"sites": {"Ti1": {"Vzz_1e21_V_per_m2": -4.85, "asymmetry": 0.0, "Vzz_axis": "along c", "isotope": "49Ti", "quadrupole_coupling_size_MHz": 29.0, "highest_NQR_line_MHz": 6.21}, "Ti2": {"Vzz_1e21_V_per_m2": -3.42, "asymmetry": 0.36, "Vzz_axis": "at right angles to c (towards a neighbouring S)", "isotope": "49Ti", "quadrupole_coupling_size_MHz": 20.4, "highest_NQR_line_MHz": 4.32}, "S": {"Vzz_1e21_V_per_m2": 1.21, "asymmetry": 0.38, "isotope": "33S", "quadrupole_coupling_size_MHz": 2.03, "highest_NQR_line_MHz": 1.04}}}, "ground_state": {"method": "r²SCAN", "program": "dft", "energy_above_hull_meV_per_atom": 84, "magnetic_order": "none"}, "notes_on_the_results": {"notes": ["At S, a coarser mesh of k-points may change the gradient by up to a quarter, or by 0.04 × 10²¹ V/m² where it is small."]}, "run_times": {"this_property": ["r²SCAN single point with electric field gradients, 2 runs (9 atoms): 6 s (1,280 k-points) and 18 s (3,000 k-points) on 16 vCPUs (AMD EPYC)."]}}